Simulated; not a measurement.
{"formula": "Sc4RhGa3", "space_group": "P4/mmm", "property": "Bader charges", "method": {"name": "r²SCAN, with Bader's analysis of the density", "program": "our DFT code", "known_error": "In our tests on over 100 crystals, our DFT code's and VASP's mean charges of an element differed by 0.01 e in the median, and by about 0.3 e at most, in perchlorates, where our DFT code's match a calculation with all the electrons."}, "notes": ["Sites are numbered by element in the order of the structure's list, and are given only where an element's atoms differ by 0.05 e or more.", "A Bader charge is not an oxidation state: in a salt it's usually smaller, and in an alloy it also counts how the atoms share the space.", "Our own script averages the atoms' charges, and gives any maximum of the density on a bond between two like atoms of a non-metal or metalloid to those atoms.", "Electrons between the atoms, as in an electride, count as an atom's unless the density has a maximum there."], "values": {"mean_charges_e": {"Sc": 1.44, "Rh": -1.77, "Ga": -1.34}, "charges_of_unlike_sites_e": {"Sc1": 1.51, "Sc2": 1.38, "Ga1": -1.4, "Ga2": -1.31}, "mean_basin_volumes_Å3": {"Sc": 11.6, "Rh": 24.7, "Ga": 24.6}}, "structure": {"cell": {"a": 3.31, "c": 13.241}, "sites": [["Sc", "2g", 0, 0, 0.1164], ["Sc", "2g", 0, 0, 0.3712], ["Rh", "1c", 0.5, 0.5, 0], ["Ga", "1d", 0.5, 0.5, 0.5], ["Ga", "2h", 0.5, 0.5, 0.2423]], "relaxed_in": "r²SCAN", "starting_structure": "a calculated one from the Alexandria database"}, "ground_state": {"method": "r²SCAN", "program": "our DFT code", "energy_above_hull_meV_per_atom": 32, "magnetic_order": "none"}, "run_times": {"this_property": ["Our DFT code, r²SCAN single point with Bader charges (8 atoms, 676 k-points): 22 s on 4 vCPUs (AMD EPYC)."]}}